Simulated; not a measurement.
{"formula": "Rb2CrF5", "space_group": "Pnma", "property": "altermagnetism and spin splitting", "method": {"name": "r²SCAN+U (U = 1 eV on Cr)", "program": "dft", "known_error": "Its classing of a given order agreed with a second analysis for all 137 antiferromagnets in our tests, so it is as sure as the calculated order and structure."}, "notes": ["In the calculated order, spins are opposed in all of the Cr–Cr pairs at 4.00 Å and in none at 5.75 Å. The real crystal's pattern can be another.", "The remaining notes are on the crystal's structure and ground state.", "In our tests on five chlorides and bromides, the gap in r²SCAN with a U was up to 1.5 eV too narrow. We have tested no fluoride, whose gap may be several eV too narrow.", "r²SCAN+U can choose the wrong magnetic order, or give one to a crystal that really has none."], "structure": {"cell": {"a": 7.483, "b": 5.75, "c": 11.996}, "sites": [["Rb", "4c", 0.0103, 0.25, 0.2243], ["Rb", "4c", 0.352, 0.25, 0.9162], ["Cr", "4c", 0.3424, 0.25, 0.5618], ["F", "4a", 0, 0, 0], ["F", "4c", 0.2126, 0.25, 0.4235], ["F", "4c", 0.4863, 0.25, 0.6905], ["F", "8d", 0.1955, 0.0137, 0.6181]], "relaxed_in": "r²SCAN+U (U = 1 eV on Cr)", "starting_structure": "a measured one from the Crystallography Open Database"}, "values": {"is_altermagnet": false, "largest_spin_moment_within_a_sphere_μB": 2.37, "best_other_order_less_best_altermagnet_meV_per_magnetic_atom": -8.4}, "ground_state": {"method": "r²SCAN+U", "program": "dft", "energy_above_hull_meV_per_atom": 0, "magnetic_order": "antiferromagnetic"}, "notes_on_the_results": {"notes": ["It isn't an altermagnet, since an inversion takes one spin's atoms to the other's, which makes the two spins' bands the same at every k-point. Of the orders that were searched, the best altermagnet lies 8.4 meV per Cr higher. That compares the best order of each sort on the structure and k-points of the search's rougher runs, and so leaves out what each gains by relaxing."]}}